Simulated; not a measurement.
{"formula": "TaFe4Ni", "space_group": "F-43m", "property": "plasma frequency and Fermi velocity", "method": {"name": "r²SCAN", "program": "The DFT code and BoltzTraP2 26.3.1", "known_error": "In our tests on 28 metals, its plasma frequencies missed the measured ones by 13% in the median and were mostly too high, most of all in the magnets Fe and FeSn, at 1.7 and 2.6 times the measured."}, "notes": ["BoltzTraP2 interpolated the bands from 104 irreducible k-points. The sums over the Fermi surface are at 300 K, without spin–orbit coupling. The plasma frequency is Drude's, unscreened. All electrons are taken to have one mean free path λ, which isn't calculated. Correlations that make electrons heavier are left out.", "These are the figures of the magnetic order that is given, and can change much with that order.", "The remaining notes are on the crystal's structure and ground state.", "r²SCAN puts the magnetic metals Cr, Fe and Co too low in energy beside many of their compounds, so one that has been made can seem unstable, most of all where that element is among its competing phases.", "r²SCAN can give a metal moments that are too large, or that the real one lacks, and can choose the wrong order."], "structure": {"cell": {"a": 6.695}, "sites": [["Ta", "4a", 0, 0, 0], ["Fe", "16e", 0.6255, 0.6255, 0.6255], ["Ni", "4c", 0.25, 0.25, 0.25]], "relaxed_in": "r²SCAN", "starting_structure": "a calculated one from the Alexandria database"}, "values": {"plasma_frequency_eV": 3.05, "rms_fermi_velocity_1e5_m_per_s": 3.17, "resistivity_times_mean_free_path_1e-16_ohm_m2": 21.0, "spin_polarisation_of_current_percent": 55}, "ground_state": {"method": "r²SCAN", "program": "dft", "energy_above_hull_meV_per_atom": 130, "magnetic_order": "ferrimagnetic"}, "notes_on_the_results": {"notes": ["The mean plasma frequency is 2.68 eV for the majority spin and 1.45 eV for the minority spin, which add in squares. In these sums the two spins have 0.24 and 0.20 states per eV and atom, with root-mean-square velocities of 3.79 and 2.23 × 10⁵ m/s. With one relaxation time, the current's spin polarisation is 55%, in favour of the majority spin."]}, "run_times": {"this_property": ["r²SCAN single point with band energies, 2 runs (6 atoms, 11×11×11 k-mesh, spin-polarised): 21 s (bands at 45 k-points) and 28 s (bands at 104 k-points) on 4 vCPUs (AMD EPYC).", "r²SCAN single point with band energies (6 atoms, 11×11×11 k-mesh, bands at 320 k-points, spin-polarised): 18 s on 16 vCPUs (AMD EPYC).", "BoltzTraP2, band interpolation and Boltzmann transport, 2 runs (6 atoms): 7 s (12 bands, 45 irreducible k-points) and 8 s (13 bands, 104 irreducible k-points) on 4 vCPUs (AMD EPYC).", "Together these used 9.1 vCPU-minutes."]}}